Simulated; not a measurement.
{"formula": "Li4Cr2Si3O10", "space_group": "C2/c", "property": "electric field gradients and quadrupole couplings", "method": {"name": "r²SCAN+U (U = 1 eV on Cr)", "program": "dft", "known_error": "In our tests on 74 crystals, none a known magnet or with a U, 83 quadrupole couplings lay typically 10% from the measured ones, but small ones can be far off, and in four salts with nearly degenerate d orbitals Fe's Mössbauer splittings were mostly 1.6 to 3 times too large."}, "notes": ["The gradients are for atoms at rest. Vzz is the tensor's principal value of largest size. A coupling is the size of eQVzz/h, for the isotope's tabulated quadrupole moment Q (Stone, IAEA, INDC(NDS)-0833, 2021). A site's number counts its element's sites in the structure's order.", "The gradients are those of the magnetic state, whose order, uneven filling of the orbitals or slight distortion can give a site a gradient or an asymmetry that the structure's symmetry forbids. Where it makes a site's atoms differ, the largest is given. An NQR line leaves out the hyperfine field of that order, which would split it.", "The remaining notes are on the crystal's structure and ground state.", "In our tests on oxides, the gap in r²SCAN with a U missed measured ones by 0.5 eV on average, and was about as often too wide as too narrow.", "r²SCAN+U can choose the wrong magnetic order, or give one to a crystal that really has none."], "caution": "Some of these results are doubtful; see the notes after them.", "structure": {"cell": {"a": 9.158, "b": 5.549, "c": 16.465, "beta": 98.73}, "sites": [["Li", "8f", 0.1984, 0.1291, 0.2258], ["Li", "8f", 0.247, 0.4176, 0.4475], ["Cr", "8f", 0.0849, 0.3893, 0.0819], ["Si", "4e", 0, 0.6131, 0.25], ["Si", "8f", 0.0621, 0.0924, 0.9012], ["O", "8f", 0.0623, 0.3336, 0.9583], ["O", "8f", 0.1024, 0.2029, 0.8129], ["O", "8f", 0.1019, 0.0299, 0.1156], ["O", "8f", 0.1152, 0.4609, 0.2062], ["O", "8f", 0.1927, 0.0892, 0.435]], "relaxed_in": "r²SCAN+U (U = 1 eV on Cr)", "starting_structure": "a calculated one from the Materials Project"}, "values": {"sites": {"Li1": {"Vzz_1e21_V_per_m2": 0.2, "asymmetry": 0.75, "Vzz_axis": "at 82° to its shortest bond (to O)", "isotope": "7Li", "quadrupole_coupling_size_MHz": 0.193, "highest_NQR_line_MHz": 0.105}, "Li2": {"Vzz_1e21_V_per_m2": 0.151, "asymmetry": 0.11, "Vzz_axis": "at 76° to its shortest bond (to O)", "isotope": "7Li", "quadrupole_coupling_size_MHz": 0.146, "highest_NQR_line_MHz": 0.073}, "Cr": {"Vzz_1e21_V_per_m2": 5.06, "asymmetry": 0.58, "isotope": "53Cr", "quadrupole_coupling_size_MHz": 18.4, "highest_NQR_line_MHz": 9.67}, "Si1": {"Vzz_1e21_V_per_m2": -2.68, "asymmetry": 0.96}, "Si2": {"Vzz_1e21_V_per_m2": 3.12, "asymmetry": 0.67}, "O1": {"Vzz_1e21_V_per_m2": 4.07, "asymmetry": 0.93, "isotope": "17O", "quadrupole_coupling_size_MHz": 2.52, "highest_NQR_line_MHz": 0.675}, "O2": {"Vzz_1e21_V_per_m2": 6.58, "asymmetry": 0.53, "isotope": "17O", "quadrupole_coupling_size_MHz": 4.08, "highest_NQR_line_MHz": 1.16}, "O3": {"Vzz_1e21_V_per_m2": 4.69, "asymmetry": 0.69, "isotope": "17O", "quadrupole_coupling_size_MHz": 2.9, "highest_NQR_line_MHz": 0.809}, "O4": {"Vzz_1e21_V_per_m2": 3.87, "asymmetry": 0.95, "isotope": "17O", "quadrupole_coupling_size_MHz": 2.4, "highest_NQR_line_MHz": 0.638}, "O5": {"Vzz_1e21_V_per_m2": 3.82, "asymmetry": 0.61, "isotope": "17O", "quadrupole_coupling_size_MHz": 2.37, "highest_NQR_line_MHz": 0.668}}}, "ground_state": {"method": "r²SCAN+U", "program": "dft", "energy_above_hull_meV_per_atom": 67, "magnetic_order": "antiferromagnetic"}, "notes_on_the_results": {"notes": ["Where the asymmetry is near 1, Vzz's sign and axis say little.", "The remaining notes are on the crystal's structure and ground state.", "The lowest calculated mixture of competing phases rests on the fitted energy of Cr, with which that metal's compounds are usually off by 0.1 eV for each of its atoms, and seldom by over 0.3. Alloys and other metal-rich compounds of Cr are left out in r²SCAN+U, and one of them might lower the mixture.", "The electrons with a U may settle in several states, and this is the lowest that a search found in this cell."]}, "run_times": {"this_property": ["r²SCAN+U single point with electric field gradients (76 atoms, 60 k-points, spin-polarised): 3.4 min on 16 vCPUs (Intel Xeon)."]}}